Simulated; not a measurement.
{"formula": "Sc6GeTe2Se3", "space_group": "C2/m", "property": "plasma frequency and Fermi velocity", "method": {"name": "r²SCAN", "program": "The DFT code and BoltzTraP2 26.3.1", "known_error": "In our tests on 28 metals, its plasma frequencies missed the measured ones by 13% in the median and were mostly too high, most of all in the magnets Fe and FeSn, at 1.7 and 2.6 times the measured."}, "notes": ["BoltzTraP2 interpolated the bands from 654 irreducible k-points. The sums over the Fermi surface are at 300 K, without spin–orbit coupling. The plasma frequency is Drude's, unscreened. All electrons are taken to have one mean free path λ, which isn't calculated. Correlations that make electrons heavier are left out."], "structure": {"cell": {"a": 6.913, "b": 11.961, "c": 6.853, "beta": 109.58}, "sites": [["Sc", "4i", 0.2134, 0, 0.7356], ["Sc", "8j", 0.2367, 0.1511, 0.2593], ["Ge", "2a", 0, 0, 0], ["Te", "4g", 0, 0.335, 0], ["Se", "2d", 0, 0.5, 0.5], ["Se", "4h", 0, 0.1756, 0.5]], "relaxed_in": "r²SCAN", "starting_structure": "a calculated one from the Alexandria database"}, "values": {"plasma_frequency_eV": 3.04, "rms_fermi_velocity_1e5_m_per_s": 3.96, "resistivity_times_mean_free_path_1e-16_ohm_m2": 22.1, "lowest_plasma_frequency_eV": 2.87, "highest_plasma_frequency_eV": 3.35, "resistivity_times_mean_free_path_along_best_axis_1e-16_ohm_m2": 19.0, "resistivity_times_mean_free_path_along_worst_axis_1e-16_ohm_m2": 25.0}, "ground_state": {"method": "r²SCAN", "program": "dft", "energy_above_hull_meV_per_atom": 36, "magnetic_order": "none"}, "notes_on_the_results": {"notes": ["The plasma frequency is 3.35 eV at 13° from the normal to the ab plane, 2.88 along b and 2.87 at 13° from a, with a root mean square of 3.04. On their own k-mesh, these sums have 0.50 states per eV and atom at the Fermi level.", "The resistivity times λ is 19.0 × 10⁻¹⁶ Ω m² at 19° from the normal to the ab plane, 23.3 along b and 25.0 at 19° from a, with a harmonic mean of 22.1."]}, "run_times": {"this_property": ["r²SCAN single point with band energies, 5 runs (12 atoms, 192 k-points): from 16 s (bands at 94 k-points) to 35 s (bands at 654 k-points) on 16 vCPUs (AMD EPYC), summing to 2.2 min.", "BoltzTraP2, band interpolation and Boltzmann transport, 3 runs (12 atoms, 6 bands): from 3 s (251 irreducible k-points) to 4 s (654 irreducible k-points) on 4 vCPUs (AMD EPYC), summing to 11 s.", "Together these used 36 vCPU-minutes."]}}